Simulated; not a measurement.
{"formula": "ScVO4", "space_group": "I4_1/amd", "property": "dielectric response", "method": {"name": "r²SCAN perturbation theory, at 0 K", "program": "dft", "known_error": "In our tests against measurements, in r²SCAN, electronic permittivities under 5, in transition metals' compounds, were typically 10% off (4 crystals), and static ones under 20 were 4% off (85, mostly measured at room temperature)."}, "notes": ["The indices and the reflectance, at normal incidence, hold well below the gap and above the vibrations, and the polarisability is by Clausius and Mossotti's relation. A single permittivity is a mean over directions, and the single index and the reflectance follow from the mean electronic permittivity. The principal indices are listed lowest first, and the birefringence is their spread.", "Tensors have x along a and y in the plane of a and b, and a Born tensor is that of the atom at its site's listed position, with a row for each direction of the field.", "The listed frequencies are harmonic, at Γ and transverse, with each degenerate set given once. Stability away from Γ wasn't calculated.", "The remaining notes are on the crystal's structure and ground state.", "In our tests on thirteen oxides of pentavalent V, the gap in r²SCAN was from 13% narrower than the measured one to 30% wider, and more often wider."], "values": {"static_permittivity": 17.6, "electronic_permittivity": 4.66, "ionic_permittivity": 12.9, "refractive_index": 2.16, "principal_refractive_indices": [2.095, 2.095, 2.282], "birefringence": 0.187, "reflectance_below_the_gap": 0.135, "electronic_polarisability_Å3_per_formula_unit": 9.22, "static_permittivity_tensor": [[12.5, 0, 0], [0, 12.5, 0], [0, 0, 27.7]], "electronic_permittivity_tensor": [[4.39, 0, 0], [0, 4.39, 0], [0, 0, 5.21]], "born_charges_e": [{"site": "Sc", "mean": 4.59, "tensor": [[4.54, 0, 0], [0, 4.54, 0], [0, 0, 4.68]]}, {"site": "V", "mean": 4.14, "tensor": [[3.69, 0, 0], [0, 3.69, 0], [0, 0, 5.03]]}, {"site": "O", "mean": -2.18, "tensor": [[-0.84, 0, 0], [0, -3.28, -1.31], [0, -1.28, -2.43]]}], "infrared_active_frequencies_cm-1": [191, 200, 268, 321, 454, 788, 817], "permittivity_that_each_adds": [6.85, 0.0, 4.13, 0.0, 0.02, 1.3, 0.62], "other_optical_frequencies_cm-1": [104, 122, 167, 179, 206, 269, 277, 306, 350, 370, 402, 446, 494, 831, 864, 916, 939], "highest_polar_longitudinal_frequency_cm-1": 975}, "measured": ["Measured: highest zone-centre phonon 914.2 cm⁻¹ (powder, Raman)."], "structure": {"origin_choice": 2, "cell": {"a": 6.78, "c": 6.118}, "sites": [["Sc", "4a", 0, 0.75, 0.125], ["V", "4b", 0, 0.25, 0.375], ["O", "16h", 0, 0.0571, 0.197]], "relaxed_in": "r²SCAN", "starting_structure": "a measured one from the Crystallography Open Database"}, "ground_state": {"method": "r²SCAN", "program": "dft", "energy_above_hull_meV_per_atom": 0, "magnetic_order": "none"}, "notes_on_the_results": {"notes": ["Of the 12.9 that the ions add to the mean permittivity, 6.85 comes from the vibration at 191 cm⁻¹ (kinetic energy 57% Sc and 43% O), 4.13 from that at 268 cm⁻¹ (71% Sc and 21% O) and 1.30 from that at 788 cm⁻¹ (68% O and 32% V). The polar vibrations' mean frequency, weighted by what each adds and taken over inverse squares, is 228 cm⁻¹.", "The lowest optical vibration's kinetic energy is 100% O, and the highest one's 100% O.", "The structure's symmetry forbids piezoelectricity."]}, "run_times": {"this_property": ["r²SCAN DFPT Γ-point phonons, permittivity and Born charges with their ground state (12 atoms, 4×4×4 k-mesh): 69 s on 16 vCPUs (AMD EPYC)."]}}